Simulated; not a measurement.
{"formula": "Ca3SiO5", "space_group": "R3m", "property": "lattice thermal conductivity", "of": {"temperature_K": 300}, "method": {"name": "the phonons' Boltzmann equation with three-phonon, four-phonon and isotope scattering, and wave-like tunnelling between branches, on forces from r²SCAN", "program": "The DFT code, phono3py 4.13 and FourPhonon 1.3, with our own scripts for the force constants", "known_error": "In our test of r²SCAN near 300 K on 44 crystals that are bonded in three dimensions, it lay typically 13% above single crystals' measured values and 50% above polycrystals', and one in ten was off by a factor of 2."}, "notes": ["The crystal is taken as perfectly ordered, and any mixing of its elements on one kind of site, as in a solid solution, would usually lower the conductivity, and greatly if their masses differ widely.", "The conductivity is a mean over directions, for the perfect lattice as it is at 0 K, whether or not that survives to this temperature.", "The force constants were fitted to the forces in 52 randomly displaced supercells, with Born charges found by perturbation theory with r²SCAN.", "The strongest bonds set the cubic forces' share, which says little of a loosely held atom.", "The carriers' medians are weighted by the heat that each mode carries, and that of the free path needn't be the product of the other two. These medians follow whichever modes still carry the heat, so more scattering can raise them.", "Branches are counted from the lowest at each wavevector.", "The phonons' mesh has 225 wavevectors, and a listed mode's share of the heat is that of all its equivalent wavevectors together. The modes nearest Γ also stand for the longer waves that the mesh misses, so their shares, and those of the lowest frequencies, depend on the mesh.", "Tunnelling between branches is in the conductivity, and is left out of the shares of the heat and of the medians. Tunnelling isn't calculated again for any figure in grains, with one isotope or without four-phonon scattering.", "The grains' walls are taken to scatter every phonon.", "Wavevectors q are in the reciprocal axes of the conventional cell.", "The remaining notes are on the crystal's structure and ground state.", "The gap in r²SCAN is typically 20 to 30% too narrow, by our tests."], "values": {"conductivity_W_per_m_K": 2.8, "conductivity_by_axis_W_per_m_K": {"a": 2.9, "b": 2.9, "c": 2.6}, "isotopically_pure_conductivity_W_per_m_K": 2.9, "conductivity_in_100_nm_grains_W_per_m_K": 2.5, "lattice_thermal_diffusivity_mm2_per_s": 1.2, "isochoric_heat_capacity_MJ_per_m3_K": 2.28, "heat_carriers": {"median_free_path_nm": 12, "median_speed_km_per_s": 3.7, "median_lifetime_ps": 3.2, "percent_of_heat_capacity_that_carries_half_the_heat": 0.99}, "frequency_below_which_heat_is_carried_cm-1": {"50%": 86, "90%": 161}, "percent_of_heat_by_frequency_cm-1": {"0 to 40": 7, "40 to 60": 25, "60 to 80": 11, "80 to 100": 23, "100 to 120": 13, "120 to 140": 7, "140 to 160": 4, "160 to 180": 4, "180 to 200": 2, "over 200": 5}, "percent_of_heat_by_branch": {"1": 18, "2": 23, "3": 9, "4": 13, "5": 7, "6": 8, "7 to 81": 21}, "modes_that_carry_the_most_heat": [{"branch": 3, "at": "q = (0, 0, 1/3)", "equivalent_wavevectors": 2, "frequency_cm-1": 34, "speed_km_per_s": 7.5, "lifetime_ps": 21, "percent_of_heat": 3.8}, {"branch": 2, "at": "q = (0, 1/5, 1/3)", "equivalent_wavevectors": 6, "frequency_cm-1": 47, "speed_km_per_s": 3.9, "lifetime_ps": 9.4, "percent_of_heat": 3.5}, {"branch": 2, "at": "q = (1/5, 0, 0)", "equivalent_wavevectors": 6, "frequency_cm-1": 45, "speed_km_per_s": 3.9, "lifetime_ps": 7.8, "percent_of_heat": 3.5}, {"branch": 1, "at": "q = (0, 1/5, 1/3)", "equivalent_wavevectors": 6, "frequency_cm-1": 46, "speed_km_per_s": 4.0, "lifetime_ps": 8.8, "percent_of_heat": 3.4}, {"branch": 4, "at": "q = (1/5, 0, 0)", "equivalent_wavevectors": 6, "frequency_cm-1": 83, "speed_km_per_s": 5.7, "lifetime_ps": 3.5, "percent_of_heat": 3.3}, {"branch": 4, "at": "q = (1/5, 0, 1/3)", "equivalent_wavevectors": 6, "frequency_cm-1": 88, "speed_km_per_s": 6.0, "lifetime_ps": 3.6, "percent_of_heat": 3.2}, {"branch": 5, "at": "q = (0, 1/5, 1/3)", "equivalent_wavevectors": 6, "frequency_cm-1": 93, "speed_km_per_s": 5.9, "lifetime_ps": 3.3, "percent_of_heat": 2.8}, {"branch": 2, "at": "q = (0, 1/5, 2/3)", "equivalent_wavevectors": 6, "frequency_cm-1": 59, "speed_km_per_s": 4.2, "lifetime_ps": 7.7, "percent_of_heat": 2.5}], "heat_capacity_weighted_anharmonic_linewidth_percent_of_frequency": 2.7, "cubic_forces_at_classical_thermal_displacements_percent_of_harmonic": 15, "four_phonon_percent_of_heat_carrying_phonons_scattering": 9, "tunnelling_percent_of_conductivity": 21}, "structure": {"cell": {"a": 7.119, "c": 25.142}, "sites": [["Ca", "9b", 0.1504, 0.8496, 0], ["Ca", "9b", 0.1663, 0.8337, 0.7769], ["Ca", "9b", 0.1829, 0.8171, 0.5547], ["Si", "3a", 0, 0, 0.2239], ["Si", "3a", 0, 0, 0.4379], ["Si", "3a", 0, 0, 0.6587], ["O", "3a", 0, 0, 0.059], ["O", "3a", 0, 0, 0.1595], ["O", "3a", 0, 0, 0.3721], ["O", "3a", 0, 0, 0.5928], ["O", "3a", 0, 0, 0.8294], ["O", "3a", 0, 0, 0.945], ["O", "9b", 0.1239, 0.8761, 0.6816], ["O", "9b", 0.125, 0.875, 0.4599], ["O", "9b", 0.208, 0.792, 0.9109]], "relaxed_in": "r²SCAN", "starting_structure": "a calculated one from the Materials Project"}, "ground_state": {"method": "r²SCAN", "program": "dft", "energy_above_hull_meV_per_atom": 52, "magnetic_order": "none"}, "notes_on_the_results": {"notes": ["The conductivity would be 9% higher without four-phonon scattering, and unchanged in the relaxation-time approximation.", "Our own correction for the longest sound waves, which phono3py's mesh samples poorly, gives 8% of the conductivity.", "A separate calculation of its harmonic spectrum, by frozen waves, found no imaginary mode at its own wavevectors.", "The remaining notes are on the crystal's structure and ground state.", "Another structure of this formula, one from the Materials Project in space group P-1, lies 36 meV per atom below the crystal."]}, "run_times": {"this_property": ["Drawing of randomly displaced supercells: 3 s on 4 vCPUs (AMD EPYC).", "r²SCAN single point, 52 runs: from 8 s (81 atoms, 4 k-points) to 59 s (135 atoms, 2 k-points) on 16 vCPUs, summing to 18 min.", "r²SCAN single point, 4 runs (81 atoms, 2 k-points): 17 to 20 s each on 4 vCPUs (AMD EPYC), summing to 72 s.", "r²SCAN DFPT permittivity and Born charges with their ground state (27 atoms, 25 k-points, 36-point k-mesh for the field's response in a reduced basis): 95 s on 16 vCPUs (AMD EPYC).", "phono3py and FourPhonon, phonon Boltzmann transport with three-phonon scattering and randomly sampled four-phonon processes, after a fit of force constants to given forces (27 atoms, 225 three-phonon q-points): 7.3 min on 16 vCPUs (AMD EPYC).", "Together these used 7.2 vCPU-hours."]}}